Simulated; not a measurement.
{"material": "ZrOs₂ on 6H-SiC(000-1)", "family": "contacts to silicon carbide", "design": {"semiconductor": "6H-SiC", "face": "(000-1)", "contact": "ZrOs2"}, "name": "ZrOs₂ on 6H-SiC(000-1)", "semiconductor": "6H-SiC", "semiconductor_face": "(000-1)", "contact": "ZrOs2", "contact_structure": "relaxed from COD 1539255", "contact_space_group": "P6_3/mmc", "spin": "none, so any magnetic order is left out", "terminating_element": null, "segregated_element": null, "method": "Periodic cells of alternating semiconductor and contact, each with two interfaces and its own orientation of the contact, which takes the strain. The learned potential PET-MAD chose each cell's endings and arrangement. Our DFT code then relaxed all but the semiconductor's middle in r²SCAN (PAW, 480 eV). A barrier joins r²SCAN's Fermi level to the bulk's HSE06 band edges through the electrostatic potential in that middle, with spin–orbit coupling in the valence edge. It is the named face's, and the interface energy is the mean of that face's and the opposite one's. The interface energy is against the bulk semiconductor and the strained contact, whose strain energy is the learned potential's, at the chemical potentials given, which are in the middle of any range that is left free, and against the pure element for any added atoms. That with no reservoir has each cell at the potentials that favour it least, of those that the two crystals allow. A relaxation has settled once its forces are under 0.12 eV/Å and the next step promises under 0.03 eV, or once they are under 0.35 eV/Å and two steps have gained under 0.03 eV.", "check_against_measurements": {"summary": "This method failed its comparison with measurements on such contacts. Against 8 published barriers of cleanly laid or reacted contacts on bare 6H-SiC, it was 0.39 eV off (root mean square), and 0.18 eV too high on average. Seven more, on oxygen-covered 3C-SiC, were 0.71 eV too low. Over all 15, the difference between two contacts was 0.51 eV off, which is worse than the 0.41 eV of predicting none, and had the right sign in only 12 of 23 pairs that differ by 0.2 eV or more. Most compounds, and interface energies, are unchecked. The calculated gaps are 0.11 to 0.14 eV under the measured ones in Hara's thesis (Kyoto University). So these values are this method's, and aren't known to be a real contact's.", "properties": {}}, "notes": ["with one cell, the barrier is that of the arrangement found, and another search could give a different one", "on this polar face the barrier is rough, as the potential's slope in the semiconductor's middle is followed in a straight line to the face", "every interface is clean and at 0 K; the search lets the outer 3 to 4 Å of each crystal mix, which for a reactive metal can take up most or all of the contact, as that may be only 11 Å thick", "the search is short and can miss the lowest arrangement, and the barriers have no image lowering or band bending", "the k-mesh is shifted to leave out the zone's centre, so states at a band's very edge aren't sampled; a negative barrier means that the Fermi level lies in the band, and its size is rough", "VASP supplied the band edges' small steps from the k-mesh to the true extrema, and the spin–orbit shift", "the search could add or remove outer atoms, so the element that meets the contact needn't be the one that usually ends this face"], "electron_barrier_eV": 1.62, "hole_barrier_eV": 1.29, "hse06_band_gap_eV": 2.91, "interface_energy_J_per_m2": 1.05, "interface_energy_with_no_reservoir_J_per_m2": 2.04, "values_are": "means over the cells", "cells_without_a_result": 0, "barrier_standard_error_eV": 0.27, "barrier_standard_error_is": "from the 0.27 eV by which such a contact's cells usually scatter", "chemical_potentials_against_the_elements_eV": {"Si": -0.36, "C": -0.36, "Zr": -0.65, "Os": -0.32}, "cells": [{"contact_face": "(0001)", "contact_strains_percent": [2.5, 2.5], "area_angstrom2": 24.6, "formula": "C24Os17Si28Zr11", "electron_barrier_eV": 1.62, "hole_barrier_eV": 1.29, "interface_energy_J_per_m2": 1.05, "rough_electron_barrier_at_the_opposite_face_eV": 0.87, "k_mesh": [6, 6, 1], "largest_force_eV_per_angstrom": 0.051, "relaxation_settled": true, "thickest_mixed_layer_angstrom": 1.0, "contact_atoms": 28, "contact_atoms_over_3.6_angstrom_from_the_semiconductors": 21, "structure_from_the_learned_potential": {"lattice_angstrom": [[4.615, 2.664, 0.0], [-4.615, 2.664, 0.0], [1.512, 1.757, 42.449]], "species": ["Os", "Os", "Os", "Zr", "Os", "Zr", "Si", "Si", "Si", "C", "C", "C", "Si", "Si", "Si", "C", "C", "C", "Si", "Si", "Si", "C", "C", "C", "Si", "Si", "Si", "C", "C", "C", "Si", "Si", "Si", "C", "C", "C", "Si", "Si", "Si", "C", "C", "C", "Si", "Si", "Si", "C", "C", "C", "Si", "Si", "Si", "C", "C", "C", "Si", "Si", "Zr", "Si", "Si", "Zr", "Os", "Zr", "Os", "Os", "Os", "Zr", "Os", "Zr", "Os", "Os", "Os", "Zr", "Os", "Zr", "Os", "Os", "Os", "Zr", "Os", "Zr"], "cartesian_positions_angstrom": [[2.299, 2.256, -14.711], [-0.024, 0.892, -14.714], [-2.292, 2.222, -14.717], [-0.004, 3.566, -13.092], [-3.084, 3.563, -12.506], [-1.541, 0.897, -12.403], [-1.598, 4.328, -10.42], [0.129, 1.784, -10.421], [-3.148, 1.886, -10.421], [-1.539, 0.89, -9.899], [-0.001, 3.555, -9.795], [1.538, 0.89, -9.615], [3.077, 3.555, -7.931], [0.001, 3.555, -7.879], [1.539, 0.89, -7.784], [1.546, 2.685, -7.256], [-1.524, 2.651, -7.255], [4.596, 2.663, -7.256], [-1.529, 2.656, -5.35], [-0.011, -0.001, -5.35], [1.543, 2.677, -5.35], [1.539, 0.889, -4.736], [-1.538, 0.889, -4.716], [0.001, 3.554, -4.723], [1.538, 0.888, -2.831], [-1.538, 0.888, -2.831], [0.0, 3.553, -2.831], [0.0, 1.776, -2.204], [1.538, 4.441, -2.204], [-1.538, 4.441, -2.204], [0.0, 1.776, -0.317], [1.538, 4.441, -0.317], [-1.538, 4.441, -0.317], [-1.538, 2.664, 0.307], [0.0, 0.0, 0.307], [1.538, 2.664, 0.307], [-1.538, 2.664, 2.2], [0.0, 0.0, 2.2], [1.538, 2.664, 2.2], [0.0, 1.776, 2.831], [1.538, 4.441, 2.831], [-1.538, 4.441, 2.831], [-0.004, 1.775, 4.719], [1.538, 4.436, 4.722], [-1.534, 4.44, 4.719], [1.538, 0.891, 5.332], [-1.539, 0.883, 5.356], [0.0, 3.547, 5.357], [1.538, 0.937, 7.208], [3.041, 3.525, 7.255], [0.034, 3.524, 7.258], [-4.609, 2.663, 7.817], [-1.548, 2.662, 7.818], [1.54, 2.656, 7.918], [-1.92, 2.656, 9.642], [-4.264, 2.659, 9.648], [1.545, 2.659, 10.334], [-0.75, 1.382, 11.292], [-0.754, 3.933, 11.291], [-3.093, 2.66, 12.593], [3.004, 2.656, 12.999], [0.002, 2.66, 13.632], [-4.574, 2.657, 15.145], [-2.358, 3.94, 15.148], [-2.35, 1.38, 15.148], [-0.025, 2.66, 16.692], [3.047, 2.656, 17.255], [-3.101, 2.659, 17.802], [-0.757, 3.932, 19.344], [-0.763, 1.387, 19.343], [1.444, 2.659, 19.343], [-3.104, 2.662, 20.881], [3.046, 2.662, 21.437], [-0.027, 2.661, 21.999], [-4.565, 2.657, 23.534], [-2.372, 3.931, 23.535], [-2.366, 1.393, 23.534], [-0.026, 2.661, 25.093], [3.051, 2.659, 25.588], [-3.104, 2.661, 26.245]]}, "structure_relaxed_in_r2scan": {"lattice_angstrom": [[4.615, 2.664, 0.0], [-4.615, 2.664, 0.0], [1.504, 1.77, 42.468]], "species": ["Os", "Os", "Os", "Zr", "Os", "Zr", "Si", "Si", "Si", "C", "C", "C", "Si", "Si", "Si", "C", "C", "C", "Si", "Si", "Si", "C", "C", "C", "Si", "Si", "Si", "C", "C", "C", "Si", "Si", "Si", "C", "C", "C", "Si", "Si", "Si", "C", "C", "C", "Si", "Si", "Si", "C", "C", "C", "Si", "Si", "Si", "C", "C", "C", "Si", "Si", "Zr", "Si", "Si", "Zr", "Os", "Zr", "Os", "Os", "Os", "Zr", "Os", "Zr", "Os", "Os", "Os", "Zr", "Os", "Zr", "Os", "Os", "Os", "Zr", "Os", "Zr"], "cartesian_positions_angstrom": [[2.264, 2.265, -14.725], [-0.015, 0.832, -14.727], [-2.245, 2.247, -14.723], [0.003, 3.557, -13.185], [-3.077, 3.557, -12.518], [-1.542, 0.891, -12.408], [-1.597, 4.324, -10.431], [0.13, 1.79, -10.432], [-3.152, 1.888, -10.431], [-1.539, 0.89, -9.903], [-0.001, 3.556, -9.776], [1.536, 0.891, -9.602], [3.076, 3.555, -7.935], [-0.001, 3.555, -7.879], [1.537, 0.89, -7.782], [1.545, 2.685, -7.249], [-1.527, 2.65, -7.249], [4.594, 2.664, -7.249], [-1.531, 2.655, -5.35], [-0.014, -0.0, -5.351], [1.543, 2.678, -5.351], [1.538, 0.89, -4.735], [-1.539, 0.889, -4.713], [-0.001, 3.554, -4.722], [1.538, 0.888, -2.831], [-1.538, 0.888, -2.831], [0.0, 3.553, -2.831], [0.0, 1.776, -2.204], [1.538, 4.441, -2.204], [-1.538, 4.441, -2.204], [0.0, 1.776, -0.317], [1.538, 4.441, -0.317], [-1.538, 4.441, -0.317], [-1.538, 2.664, 0.307], [0.0, 0.0, 0.307], [1.538, 2.664, 0.307], [-1.538, 2.664, 2.2], [0.0, 0.0, 2.2], [1.538, 2.664, 2.2], [0.0, 1.776, 2.831], [1.538, 4.441, 2.831], [-1.538, 4.441, 2.831], [-0.005, 1.777, 4.719], [1.536, 4.437, 4.722], [-1.536, 4.441, 4.719], [1.537, 0.89, 5.328], [-1.541, 0.886, 5.35], [-0.003, 3.548, 5.353], [1.535, 0.939, 7.207], [3.039, 3.537, 7.251], [0.028, 3.533, 7.256], [-4.615, 2.671, 7.802], [-1.55, 2.669, 7.827], [1.538, 2.662, 7.912], [-1.964, 2.661, 9.648], [-4.309, 2.666, 9.632], [1.561, 2.662, 10.357], [-0.74, 1.397, 11.308], [-0.744, 3.931, 11.308], [-3.067, 2.661, 12.629], [3.026, 2.666, 13.052], [-0.014, 2.661, 13.66], [-4.548, 2.661, 15.187], [-2.335, 3.962, 15.161], [-2.336, 1.37, 15.163], [-0.002, 2.663, 16.713], [3.052, 2.662, 17.264], [-3.1, 2.663, 17.829], [-0.751, 3.939, 19.354], [-0.759, 1.393, 19.354], [1.442, 2.659, 19.358], [-3.088, 2.664, 20.908], [3.065, 2.666, 21.439], [-0.009, 2.662, 22.005], [-4.569, 2.649, 23.541], [-2.371, 3.938, 23.544], [-2.354, 1.399, 23.545], [-0.024, 2.658, 25.094], [3.048, 2.657, 25.6], [-3.11, 2.661, 26.203]]}}], "notes_on_the_results": {"notes": ["the search could add or remove atoms at the chemical potentials given, as if from a reservoir, and the interface energy includes what that gained; had the two crystals been their only source, with pure elements left over, the same cells would give 2.04 J/m², or less if those elements reacted in turn"]}, "run_times": ["structure search with the learned potential PET-MAD (80 atoms): 411 s on 16 vCPUs (AMD EPYC).", "r²SCAN relaxation in our DFT code (80 atoms): 113 s on 16 vCPUs (Intel Xeon).", "r²SCAN single point in our DFT code (80 atoms): 341 s on 16 vCPUs (Intel Xeon)."]}